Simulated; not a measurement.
{"formula": "MnS2", "space_group": "Pa-3", "property": "lattice thermal conductivity", "of": {"temperature_K": 300}, "method": {"name": "the phonons' Boltzmann equation with three-phonon, four-phonon and isotope scattering but none by spins, and wave-like tunnelling between branches, on forces from r²SCAN", "program": "The DFT code, phono3py 4.13 and FourPhonon 1.3, with our own scripts for the force constants", "known_error": "In our test of r²SCAN near 300 K on 44 crystals that are bonded in three dimensions, it lay typically 13% above single crystals' measured values and 50% above polycrystals', and one in ten was off by a factor of 2. None of those was a metal or a magnet, or held hydrogen."}, "notes": ["The conductivity is a mean over directions, for the perfect lattice as it is at 0 K, whether or not that survives to this temperature.", "The force constants were fitted to the forces in 32 randomly displaced supercells, with Born charges found by perturbation theory with PBEsol+U, on the crystal as relaxed in that, with a U of 3.9 eV on Mn.", "The strongest bonds set the cubic forces' share, which says little of a loosely held atom.", "The carriers' medians are weighted by the heat that each mode carries, and that of the free path needn't be the product of the other two. These medians follow whichever modes still carry the heat, so more scattering can raise them.", "Branches are counted from the lowest at each wavevector.", "The phonons' mesh has 729 wavevectors, and a listed mode's share of the heat is that of all its equivalent wavevectors together. The modes nearest Γ also stand for the longer waves that the mesh misses, so their shares, and those of the lowest frequencies, depend on the mesh.", "Tunnelling between branches is in the conductivity, and is left out of the shares of the heat and of the medians.", "The grains' walls are taken to scatter every phonon.", "The heat capacity and the diffusivity too are the vibrations' alone.", "Wavevectors q are in the reciprocal axes of the conventional cell.", "The remaining notes are on the crystal's structure and ground state.", "A real form can lie above another if it is made at high pressure or temperature. DFT can also misrank two forms, as r²SCAN puts rutile above anatase, and hcp Co above bcc.", "r²SCAN can choose the wrong magnetic order, or give one to a crystal that really has none."], "caution": "The crystal's structure or ground state is in some doubt; see the notes after the results.", "structure": {"cell": {"a": 6.056}, "sites": [["Mn", "4a", 0, 0, 0], ["S", "8c", 0.4004, 0.4004, 0.4004]], "relaxed_in": "r²SCAN", "starting_structure": "a measured one from the Crystallography Open Database"}, "values": {"conductivity_W_per_m_K": 4.7, "isotopically_pure_conductivity_W_per_m_K": 4.7, "conductivity_in_100_nm_grains_W_per_m_K": 3.2, "frequency_below_which_heat_is_carried_in_100_nm_grains_cm-1": {"50%": 80, "90%": 174}, "percent_of_heat_by_the_lowest_three_branches_in_100_nm_grains": 60, "lattice_thermal_diffusivity_mm2_per_s": 2.3, "isochoric_heat_capacity_MJ_per_m3_K": 2.02, "heat_carriers": {"median_free_path_nm": 31, "median_speed_km_per_s": 2.9, "median_lifetime_ps": 8.3, "percent_of_heat_capacity_that_carries_half_the_heat": 0.83}, "frequency_below_which_heat_is_carried_cm-1": {"50%": 59, "90%": 154}, "percent_of_heat_by_frequency_cm-1": {"0 to 20": 13, "20 to 40": 14, "40 to 60": 25, "60 to 80": 12, "80 to 100": 11, "100 to 120": 7, "120 to 140": 5, "140 to 160": 3, "160 to 180": 4, "180 to 200": 3, "over 200": 2}, "percent_of_heat_by_branch": {"1": 31, "2": 19, "3": 22, "4": 2, "5": 2, "6": 2, "7 to 36": 22}, "modes_that_carry_the_most_heat": [{"branch": 3, "at": "q = (1/9, 1/9, 0)", "equivalent_wavevectors": 12, "frequency_cm-1": 49, "speed_km_per_s": 5.4, "lifetime_ps": 21, "percent_of_heat": 6.6}, {"branch": 2, "at": "q = (1/9, 0, 0)", "equivalent_wavevectors": 6, "frequency_cm-1": 20, "speed_km_per_s": 3.1, "lifetime_ps": 100, "percent_of_heat": 6.4}, {"branch": 1, "at": "q = (1/9, 0, 0)", "equivalent_wavevectors": 6, "frequency_cm-1": 20, "speed_km_per_s": 3.1, "lifetime_ps": 100, "percent_of_heat": 6.4}, {"branch": 1, "at": "q = (1/9, 1/9, 0)", "equivalent_wavevectors": 12, "frequency_cm-1": 28, "speed_km_per_s": 3.1, "lifetime_ps": 60, "percent_of_heat": 6.3}, {"branch": 3, "at": "q = (1/9, 1/9, 1/9)", "equivalent_wavevectors": 8, "frequency_cm-1": 59, "speed_km_per_s": 5.3, "lifetime_ps": 22, "percent_of_heat": 4.1}, {"branch": 3, "at": "q = (2/9, 1/9, 1/9)", "equivalent_wavevectors": 24, "frequency_cm-1": 82, "speed_km_per_s": 4.9, "lifetime_ps": 7.8, "percent_of_heat": 3.1}, {"branch": 3, "at": "q = (1/9, 0, 0)", "equivalent_wavevectors": 6, "frequency_cm-1": 35, "speed_km_per_s": 5.7, "lifetime_ps": 14, "percent_of_heat": 2.9}, {"branch": 1, "at": "q = (2/9, 1/9, 0)", "equivalent_wavevectors": 12, "frequency_cm-1": 43, "speed_km_per_s": 2.8, "lifetime_ps": 32, "percent_of_heat": 2.2}], "heat_capacity_weighted_anharmonic_linewidth_percent_of_frequency": 2.1, "cubic_forces_at_classical_thermal_displacements_percent_of_harmonic": 21, "four_phonon_percent_of_heat_carrying_phonons_scattering": 6, "tunnelling_percent_of_conductivity": 5}, "ground_state": {"method": "r²SCAN", "program": "dft", "energy_above_hull_meV_per_atom": 64, "magnetic_order": "antiferromagnetic"}, "notes_on_the_results": {"notes": ["The forces are those of the antiferromagnetic state that was calculated, at 0 K. Its spins then have less symmetry than the crystal, so the fit averages the force constants over their domains, and misses the harmonic forces by 0.7%. Heat that the spins carry is left out, and so is their scattering of phonons. That scattering would lower the lattice's part, above all where the spins are disordered. In our test at 300 K, MnF₂, MnO and MnTe, and NiO and Fe₂O₃ with a U, came out at 0.7 to 1.4 times their measured conductivities, but Cr₂O₃ at 3.4 times.", "The conductivity would be 6% higher without four-phonon scattering, and 2% higher in the relaxation-time approximation.", "Our own correction for the longest sound waves, which phono3py's mesh samples poorly, gives 13% of the conductivity.", "Tunnelling isn't calculated again for the mean values without four-phonon scattering, with one isotope of each element and in grains, but is held at 0.23 W/(m K).", "By the fitted force constants, the lowest optical mode at Γ is 92 cm⁻¹, with 72% of its kinetic energy on Mn and 28% on S; and the lowest mode of the waves that double the cell, at X, is 73 cm⁻¹, moving the atoms mostly across the wavevector, with 60% of its kinetic energy on Mn and 40% on S.", "A separate calculation of its harmonic spectrum, by frozen waves, found no imaginary mode at its own wavevectors.", "The remaining notes are on the crystal's structure and ground state.", "The crystal lies 64 meV per atom above another structure of this formula, one built by analogy with a form of VS₂, in space group P-3m1.", "In its magnetic order, a distortion shifts atoms by up to 0.02 Å, which is averaged out in the structure that is given.", "Without a U, the gap in r²SCAN of a compound with moments on an open d shell can be several times too narrow."]}, "run_times": {"this_property": ["Drawing of randomly displaced supercells: 1 s on 4 vCPUs (Intel Xeon).", "r²SCAN single point, 36 runs (spin-polarised): from 28 s (96 atoms, 3 k-points) to 2.1 min (120 atoms, 8 k-points) on 16 vCPUs (AMD EPYC), summing to 35 min.", "PBEsol+U single point (24 atoms, 24 k-points, spin-polarised): 22 s on 4 vCPUs (AMD EPYC).", "PBEsol+U single point (24 atoms, 100 k-points, spin-polarised): 25 s on 16 vCPUs (AMD EPYC).", "PBEsol+U relaxation (24 atoms, 24 k-points, spin-polarised, 5 steps): 25 s on 16 vCPUs (AMD EPYC).", "PBEsol+U single point with band energies, 3 runs (24 atoms, 100 k-points, spin-polarised): from 27 s (bands at 26 k-points) to 44 s (bands at 45 k-points) on 16 vCPUs (AMD EPYC), summing to 1.9 min.", "PBEsol+U DFPT permittivity and Born charges with their ground state (24 atoms, 48 k-points, 256-point k-mesh for the field's response in a reduced basis, spin-polarised): 8.7 min on 16 vCPUs (AMD EPYC).", "phono3py and FourPhonon, phonon Boltzmann transport with three-phonon scattering and randomly sampled four-phonon processes, after a fit of force constants to given forces (12 atoms, 729 three-phonon q-points): 1.7 min on 16 vCPUs (AMD EPYC).", "Together these used 13 vCPU-hours."]}}